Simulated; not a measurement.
{"formula": "ZnAsF5", "space_group": "C2/c", "property": "point defect", "of": {"defect": "interstitial Zn"}, "method": {"name": "DD-RSH-CAM supercell at one k-point, with the atoms held where r²SCAN left them after a search in PBEsol, and corrected for its size", "program": "VASP 6.6.1, with our DFT code for the band gap and the permittivities, and pydefect 0.10.1 for the correction"}, "notes": ["Charges from +2 to 0 were calculated, in a supercell of 70 atoms whose images lie 9.5 Å apart. There, at one mean-value k-point, away from Γ, VASP relaxed eight defect structures with PBEsol, and then, with r²SCAN, the best at each charge that the defect held. A relaxation stops, often at its first step in the second functional, once it is predicted to gain under 4 meV more in the first or 8 meV in the second, and that gain is counted. One that runs out of steps may have up to 50 meV left. The size correction (after Kumagai and Oba) uses a static permittivity of 8 to 22 by axis.", "Only its likeliest places were calculated, so a lower one may have been missed. Only the nearest neighbours are listed, so longer bonds may be left out.", "In our tests on seven alkali halides, DD-RSH-CAM's gap was within 0.45 eV of the measured one in five, and 0.8 and 1.3 eV too wide in the two fluorides. So this gap may be too wide, and levels may lie nearer one edge or both than is given.", "The remaining notes are on the crystal's structure and ground state.", "The gap of a halide in r²SCAN is typically 25 to 35% too narrow, by our tests."], "caution": "Some of these results are doubtful; see the notes after them.", "values": {"host_band_gap_eV": 9.21, "stable_charges": [2, 0], "further_charges_may_be_stable": true, "transition_levels": [{"charges": "+2/0", "above_valence_band_eV": 5.5, "below_conduction_band_eV": 3.71}]}, "structure": {"cell": {"a": 7.144, "b": 7.391, "c": 7.218, "beta": 102.6}, "sites": [["Zn", "4a", 0, 0, 0], ["As", "4e", 0, 0.441, 0.25], ["F", "4e", 0, 0.9152, 0.25], ["F", "8f", 0.1027, 0.2704, 0.1307], ["F", "8f", 0.2216, 0.4242, 0.4632]], "relaxed_in": "r²SCAN", "starting_structure": "a calculated one from the Alexandria database"}, "ground_state": {"method": "r²SCAN", "program": "our DFT code", "energy_above_hull_meV_per_atom": 96, "magnetic_order": "none"}, "notes_on_the_results": {"notes": ["From another starting structure this defect rearranged the whole cell, so a lower form exists, its energies are upper limits, and its levels may be wrong.", "VASP then ran DD-RSH-CAM on three of the defect's structures and on the perfect cell, with the atoms held. Those are the states that were stable in r²SCAN or might become so, and the hybrid hasn't tested any other charge. The valence-band top is the perfect cell's highest level, moved by r²SCAN's step from its k-point to the true top, and the gap of 9.2 eV is DD-RSH-CAM's by our DFT code. DD-RSH-CAM's share of exact exchange falls from 100% at short range to 40% at long range, which is the inverse of the crystal's electronic permittivity, and is half way between at 0.3 Å.", "As the Fermi level rises through the gap, the defect's charge goes from +2 to 0. (+2/0) lies 5.50 eV above the valence-band top and 3.71 eV below the conduction-band bottom. It takes more than one electron at once (negative U), and there the charge +1 lies 0.18 eV higher. No negative state was found to be stable in the gap.", "Counting from the valence-band top, the study from r²SCAN's energies, in HSE06's gap of 6.5 eV, has (+2/0) at 3.58 eV. That puts (+2/0) 2.95 eV below HSE06's conduction-band bottom.", "At a charge of +2, it has 5 F at 1.88 to 2.02 Å, and one Zn atom has moved 0.9 Å away from it. At a charge of 0, it has 3 F at 1.91 to 2.01 Å and 1 As at 2.32 Å, and one F atom has moved 1.4 Å away from it.", "At a charge of 0, DD-RSH-CAM leaves a force of 1.2 eV/Å, net of any in the perfect cell, on an atom, so that state might gain up to some tenths of an eV by relaxing.", "At a charge of +2 and 0 at least one starting structure didn't settle, or rearranged the whole cell, and is left out. No run was made at a negative charge, since the search stops where PBEsol shows no level of the defect's own for more electrons, so such a state isn't ruled out.", "The remaining notes are on the crystal's structure and ground state.", "The crystal's relaxation moved far from the starting structure."], "on_the_method": {"known_error": "This sort of defect wasn't checked systematically, but donors' levels deeper than 0.1 eV were 0.4 eV from measured ones on average, and anion vacancies' 0.2 eV."}}, "run_times": {"this_property": ["Our DFT code, r²SCAN DFPT permittivity and Born charges with their ground state (14 atoms, 50 k-points, further k-points of its own for the field's response): 5 s on 16 vCPUs (AMD EPYC).", "Our DFT code, RPA@r²SCAN dielectric matrix at one q-point with its ground state (14 atoms, 4 k-points, 776 empty bands, 150 eV screening cutoff): 22 s on 16 vCPUs (Intel Xeon).", "Our DFT code, DD-RSH-CAM single point (14 atoms, 45 k-points): 39 s on 16 vCPUs (Intel Xeon).", "Our DFT code, DD-RSH-CAM's screened stand-in single point with band energies (14 atoms, 45 k-points, bands at 6 k-points): 63 s on 16 vCPUs (Intel Xeon).", "Our DFT code, r²SCAN single point (14 atoms, 50 k-points): 13 s on 4 vCPUs (Intel Xeon).", "Our DFT code, r²SCAN single point (14 atoms, 240 k-points): 5 s on 16 vCPUs (AMD EPYC).", "Our DFT code, HSE06 single point with band energies (14 atoms, 45 k-points, bands at 6 k-points): 44 s on 16 vCPUs (AMD EPYC).", "Our DFT code, r²SCAN single point with band energies (14 atoms, 96 k-points, bands at 4 k-points): 29 s on 4 vCPUs (Intel Xeon).", "Our DFT code, r²SCAN DFPT Γ-point phonons, permittivity and Born charges with their ground state (14 atoms, 50 k-points, further k-points of its own for the field's response): 20 s on 16 vCPUs (AMD EPYC).", "pydefect, finite-size charge corrections, 10 runs: 2 to 3 s each on 4 vCPUs (AMD EPYC), summing to 21 s.", "Its runs, timed or not, include those on the perfect crystal, and the semilocal search for the defect's structures."]}}